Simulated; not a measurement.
{"formula": "AsSeI", "space_group": "P2_1/c", "property": "an insulator's gap by GW with its levels iterated, and r²SCAN's screening held", "method": {"name": "evGW₀, starting from the crystal as relaxed in r²SCAN+rVV10", "program": "VASP 6.6.1; our DFT code", "as_run": ["evGW₀, by VASP on top of our DFT code's G₀W₀, on the structure that r²SCAN+rVV10 relaxed in our DFT code, without spin–orbit coupling or phonons. The levels in G are iterated, while the orbitals and the screening stay r²SCAN's."], "by_quantity": ["band gap, least direct gap: evGW₀"], "in_general": "The quasiparticle levels are put back into the Green's function until they reproduce themselves, while the orbitals and the screening stay r²SCAN's. That suits s and p semiconductors, and fails where r²SCAN's bands are poor. Spin–orbit coupling and phonons are left out. On nine simple solids it missed measured gaps, with phonons' effect removed, by 0.1 eV on average and 0.4 at worst. Our DFT code calculates the first step and VASP the further cycles. Our own scripts extrapolate the first step in plane waves and k-points, add the cycles' change, and interpolate onto denser bands."}, "notes": ["evGW₀, by VASP on top of our DFT code's G₀W₀, on the structure that r²SCAN+rVV10 relaxed in our DFT code, without spin–orbit coupling or phonons. The levels in G are iterated, while the orbitals and the screening stay r²SCAN's."], "values": {"band_gap_by_evGW₀_in_eV": 2.35, "least_direct_gap_by_evGW₀_in_eV": 2.42}, "structure": {"cell": {"a": 8.903, "b": 4.097, "c": 13.001, "beta": 130.51}, "sites": [["As", "4e", 0.2207, 0.1269, 0.3616], ["Se", "4e", 0.0882, 0.5458, 0.1853], ["I", "4e", 0.3587, -0.0036, 0.0808]], "relaxed_in": "r²SCAN+rVV10", "starting_structure": "a measured one from the Crystallography Open Database"}, "notes_on_the_results": {"notes": ["Band gap by evGW₀: 2.35 eV, indirect, from Γ to the zone-boundary point k = (0.5, 0, 0). The least direct gap is 2.42 eV, at the zone-boundary point k = (0.5, 0, 0). Here k is in the reciprocal axes of the conventional cell.", "Between the two edge states r²SCAN gives a gap of 1.61 eV, one step of GW from it gives 2.24 and evGW₀ gives 2.35.", "One step keeps only the share Z of the correction, 0.75 at the top and 0.77 at the bottom, and iterating the levels restores part of the rest.", "Convergence: the first step is our DFT code's, extrapolated in its k-mesh and basis, with a remainder that is fitted to higher cutoffs in small cells. What the cycles add to it is VASP's, on 6 k-points with the screening cut off at 100 eV. The numerical error is about ±0.09 eV, its largest part from the first step's extrapolations.", "Spin–orbit coupling narrows r²SCAN's gap by 0.05 eV, which isn't included."], "on_the_method": {"caveats": ["The numerical error is about ±0.09 eV, its largest part from the first step's extrapolations."], "uncertainty_of_the_calculation": {"band gap": "0.09 eV"}}}, "run_times": {"this_calculation": ["Our DFT code, G₀W₀@r²SCAN quasiparticle energies with their ground state, 4 runs (12 atoms): from 1.7 min (2 k-points, 915 bands, 100 eV screening cutoff) to 39 min (2 k-points, 1,831 bands, 165 eV screening cutoff) on 4 vCPUs (Intel Xeon), summing to 51 min.", "Our DFT code, G₀W₀@r²SCAN quasiparticle energies with their ground state, 2 runs (12 atoms): 9.6 min (20 k-points, 915 bands, 100 eV screening cutoff) and 29 min (2 k-points, 3,528 bands, 260 eV screening cutoff) on 16 vCPUs.", "Our DFT code, r²SCAN+rVV10 single point with band energies, 2 runs (12 atoms, 30 k-points): 24 s (bands at 7 k-points) and 26 s (bands at 2 k-points) on 4 vCPUs (Intel Xeon).", "Our DFT code, r²SCAN single point, 2 runs (12 atoms): 16 s (30 k-points) and 32 s (108 k-points) on 4 vCPUs (Intel Xeon).", "Our DFT code, r²SCAN single point with band energies (12 atoms, 30 k-points, bands at 85 k-points): 11 s on 16 vCPUs (AMD EPYC).", "Our DFT code, r²SCAN single point with band energies, 2 runs (12 atoms, 30 k-points): 16 s (bands at 22 k-points) and 18 s (bands at 2 k-points) on 4 vCPUs.", "Our DFT code, r²SCAN+SOC single point with band energies (12 atoms, 30 k-points, with a search for the band edges over many further k-points): 9.8 min on 16 vCPUs (AMD EPYC)."]}}